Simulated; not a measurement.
{"formula": "Ti2O3", "space_group": "Cc", "property": "relaxed structure and formation energy", "method": {"name": "r²SCAN+U (U = 1.4 eV on Ti)", "program": "dft", "known_error": "On oxides and halides with a U in our tests, it missed measured formation enthalpies by 0.03 eV per atom and volumes by 1% on average. Its competing phases and elements may have used any of our builds. Put on one zero, their energies agreed within 0.13 meV per atom in nine of ten, but about one magnetic run in fifty ended in another state."}, "notes": ["A learned potential took the relaxation's first steps, and DFT finished it. No distortion of lower symmetry was looked for, except any that an order of spins or orbitals brings, so the crystal may be unstable against one.", "The hull is built from a list of measured and predicted phases of these elements, in the same method. Most of those were relaxed by a learned potential and then loosely by DFT, which in a few left the potential's cell as it was.", "The energies of the metals with a U, and of O₂, F₂ and Cl₂, each have a shift that is fitted to measured formation enthalpies.", "A label such as Ti1 counts that element's sites, in the structure's order.", "The formation energy is relative to Ti's fitted energy and O₂'s fitted energy.", "In our tests on six oxides and oxyhalides of Ti or V with one d electron, the gap in r²SCAN with a U was 0.1 to 0.7 eV too narrow in three, but about 0.8 too wide in the three whose measured gaps are only 0.1 to 0.2 eV.", "r²SCAN+U can choose the wrong magnetic order, or give one to a crystal that really has none.", "A U can give moments to a compound with one d electron that really has none, as it does the metal SrVO₃, and VO₂, whose ions really pair.", "With a U, an order of the d orbitals can distort a crystal far more than it really does."], "caution": "Some of these results are doubtful; see the notes after them.", "structure": {"cell": {"a": 5.238, "b": 9.109, "c": 9.579, "beta": 91.09}, "sites": [["Ti", "4a", 0, 0.0042, 0], ["Ti", "4a", 0.0028, 0.3293, 0.4614], ["Ti", "4a", 0.0046, 0.3311, 0.7489], ["Ti", "4a", 0.0049, 0.3396, 0.0358], ["O", "4a", 0.1455, 0.1756, 0.6084], ["O", "4a", 0.1616, 0.4732, 0.6145], ["O", "4a", 0.1863, 0.1662, 0.1052], ["O", "4a", 0.3203, 0.3491, 0.8908], ["O", "4a", 0.3528, 0.0146, 0.393], ["O", "4a", 0.3604, 0.3143, 0.3821]], "relaxed_in": "r²SCAN+U (U = 1.4 eV on Ti)", "before_relaxation": {"source": "a calculated one from the Materials Project", "space_group": "P-31c", "cell": {"a": 5.151, "c": 9.477}, "sites": [["Ti", "2b", 0, 0, 0], ["Ti", "2c", "1/3", "2/3", 0.25], ["Ti", "4f", "1/3", "2/3", 0.525], ["O", "12i", 0.0257, 0.3513, 0.1165]]}}, "values": {"formation_energy_eV_per_atom": -3.078, "energy_above_hull_meV_per_atom": 68, "band_gap_eV": 1.0, "gap_is_direct": false, "least_direct_gap_eV": 1.21, "density_g_per_cm3": 4.18, "volume_Å3_per_atom": 11.42, "magnetic_order": "antiferromagnetic", "kind_of_order_is_decided_in_this_method": false, "net_moment_μB_per_formula_unit": 0.0, "dimensions_of_bonding": 3, "is_polar": true, "nearest_neighbours_Å": {"Ti–O": 1.95}, "neighbours": {"Ti1, Ti2, Ti3 and Ti4": "6 O at 1.95 to 2.18 Å [TiO₆ octahedron, uneven bonds, angles 80 to 114°]", "O1, O2, O3, O4, O5 and O6": "4 Ti at 1.95 to 2.18 Å"}, "shortest_distances_of_other_pairs_Å": {"Ti–Ti": 2.75}, "lowest_mixture_of_other_formulas": [{"formula": "Ti3O5", "space_group": "Cmc2_1", "share_of_atoms": 0.64, "formation_energy_eV_per_atom": -3.22, "structure_is_from": "our own calculations"}, {"formula": "Ti4O5", "space_group": "I4/m", "share_of_atoms": 0.36, "formation_energy_eV_per_atom": -2.902, "structure_is_from": "the Materials Project"}], "energy_above_that_mixture_meV_per_atom": 28}, "measured": ["Measured on Ti2O3 (phase not stated): band gap 0.2 eV (semiconducting phase below 390 K).", "Measured on Ti2O3 (R-3c): band gap 0.1 eV.", "Measured on Ti2O3 (corundum, R-3c): band gap 0.2 eV (298 K).", "Measured on Ti2O3 (corundum type, R-3c): density 4486 kg/m³, or 4.486 g/cm³.", "Measured on Ti2O3 (corundum type, R-3c): density 4486 kg/m³.", "Measured on Ti2O3 (hexagonal, R-3c): density 4.6 g/cm³ (theoretical density).", "Measured on Ti2O3 (R-3c): formation enthalpy -1518 kJ/mol.", "Measured on Ti2O3 (β, R-3c): formation enthalpy -1520.9 kJ/mol, or -3.1526 eV/atom (298 K).", "Measured on Ti2O3 (R-3c): formation enthalpy -1518 kJ/mol, or -3.147 eV/atom (298 K).", "Measured on Ti2O3 (R-3c): volume 10.53 Å³/atom (diffraction).", "Measured on Ti2O3 (R-3c): volume 10.44 Å³/atom (diffraction)."], "notes_on_the_results": {"notes": ["The crystal's relaxation began in space group P-31c with 20 atoms in the primitive cell, and didn't keep that symmetry.", "Through its 6 O, Ti1 shares edges with 6 Ti, and corners with 6 Ti (Ti–O–Ti 134 to 139°). Through their 6 O, Ti2 and Ti4 each share a face with 1 Ti, edges with 6 Ti, and corners with 3 Ti (Ti–O–Ti 121 to 130°). Through its 6 O, Ti3 shares faces with 2 Ti, and corners with 12 Ti (Ti–O–Ti 121 to 139°).", "The crystal lies 68 meV per atom above another structure of this formula, one from OQMD in space group Immm. That structure has a formation energy of −3.146 eV per atom and 11.3 Å³ per atom, and is listed with 5 atoms in its primitive cell. On its own mesh of k-points, that structure's gap is 0.8 eV in r²SCAN+U (a full calculation may find another magnetic order, and a gap that differs by about 1 eV).", "The Ti₃O₅ in the mixture lies 24 meV per atom below a measured form, which is in space group C2/m (COD 2310725).", "Another structure of this formula, one from the Materials Project in space group C2/c, lies 56 meV per atom below the crystal.", "The magnetic order is undecided, since the lowest states are too close to rank with confidence.", "Occupations of the d shells' natural orbitals, out of 1 for each spin, with U = 1.4 eV on Ti: Ti1, majority 0.94, 0.24, 0.20, 0.14, 0.11 and minority 0.22, 0.19, 0.11, 0.10, 0.07; Ti3, majority 0.93, 0.26, 0.18, 0.13, 0.10 and minority 0.22, 0.18, 0.15, 0.08, 0.06; Ti4, majority 0.90, 0.25, 0.21, 0.14, 0.11 and minority 0.22, 0.20, 0.11 × 2, 0.09; Ti2, majority 0.92, 0.24, 0.22, 0.13, 0.11 and minority 0.22, 0.20, 0.12 × 2, 0.09.", "The electrons with a U may settle in several states, and this is the lowest that a search found in this cell. The orbitals with a U have less symmetry than the starting structure, and the atoms were free to follow.", "The band gap is indirect, from Γ to the zone-boundary point k = (0, 1, 0). The least direct gap lies at a point near k = (0.35, 0.25, 0.19). Here k is in the reciprocal axes of the conventional cell."]}, "run_times": {"relaxation_and_ground_state": ["The learned potential PET-MAD, first guess at the structure, which DFT may not use (20 atoms): 21 s on 4 vCPUs (AMD EPYC).", "r²SCAN+U single point, 3 runs (20 atoms, 48 k-points, spin-polarised): 49 s to 2.0 min each on 4 vCPUs (Intel Xeon), summing to 4.2 min.", "r²SCAN+U single point, 2 runs (20 atoms, 105 k-points, spin-polarised, light settings): 45 to 50 s each on 16 vCPUs (Intel Xeon).", "r²SCAN+U search for the lowest filling of the orbitals, 4 runs (20 atoms, spin-polarised, light settings): from 66 s to 7.4 min (both of those: 12 k-points) on 4 vCPUs (Intel Xeon), summing to 18 min.", "r²SCAN+U single point, 10 runs (20 atoms): from 17 s (105 k-points, light settings) to 84 s (48 k-points, spin-polarised) on 4 vCPUs (Intel Xeon), summing to 8.0 min.", "r²SCAN+U single point, 54 runs (spin-polarised): from 13 s (20 atoms, 96 k-points, light settings) to 3.8 min (20 atoms, 105 k-points, light settings) on 16 vCPUs (Intel Xeon), summing to 56 min.", "r²SCAN+U relaxation, 16 runs (spin-polarised): from 38 s (20 atoms, 105 k-points, 6 steps) to 9.3 min (20 atoms, 105 k-points, 24 steps) on 16 vCPUs, summing to 52 min.", "r²SCAN+U single point with band energies, 3 runs (20 atoms, 160 k-points, spin-polarised): from 45 s (bands at 50 k-points) to 2.1 min (bands at 288 k-points) on 16 vCPUs (Intel Xeon), summing to 4.0 min.", "Together these used 32 vCPU-hours."]}}